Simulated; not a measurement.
{"formula": "BeIBr", "space_group": "Ima2", "property": "electric field gradients and quadrupole couplings", "method": {"name": "r²SCAN+rVV10", "program": "dft", "known_error": "In our tests on 74 crystals, 83 quadrupole couplings of various elements lay typically 10% from the measured ones, and within 25% four times in five, though small ones can be far off."}, "notes": ["The gradients are for atoms at rest. Vzz is the tensor's principal value of largest size. A coupling is the size of eQVzz/h, for the isotope's tabulated quadrupole moment Q (Stone, IAEA, INDC(NDS)-0833, 2021).", "Spin–orbit coupling is left out, which can move the gradients at and beside I. In our tests it moved some heavy elements' by next to nothing, and Bi's in Bi₂Se₃ by over half.", "The remaining notes are on the crystal's structure and ground state.", "The gap of a halide in r²SCAN+rVV10 is typically 25 to 35% too narrow, by our tests.", "With spin–orbit coupling a gap in r²SCAN+rVV10 is usually too narrow, so it needn't be nearer the real one than the gap without."], "structure": {"cell": {"a": 5.705, "b": 11.226, "c": 5.799}, "sites": [["Be", "4a", 0, 0, 0], ["I", "4b", 0.25, 0.1246, 0.2348], ["Br", "4b", 0.25, 0.6028, 0.2932]], "relaxed_in": "r²SCAN+rVV10", "starting_structure": "a calculated one from the Open Quantum Materials Database"}, "values": {"sites": {"Be": {"Vzz_1e21_V_per_m2": 0.04, "asymmetry": 0.39, "isotope": "9Be", "quadrupole_coupling_size_MHz": 0.051, "highest_NQR_line_MHz": 0.026}, "I": {"Vzz_1e21_V_per_m2": -34.9, "asymmetry": 0.34, "isotope": "127I", "quadrupole_coupling_size_MHz": 580, "highest_NQR_line_MHz": 170}, "Br": {"Vzz_1e21_V_per_m2": -23.4, "asymmetry": 0.05, "Vzz_axis": "at 90° to its shortest bond (to Be)", "isotope": "79Br", "quadrupole_coupling_size_MHz": 175, "highest_NQR_line_MHz": 87.4}}}, "ground_state": {"method": "r²SCAN+rVV10", "program": "dft", "energy_above_hull_meV_per_atom": 17, "magnetic_order": "none"}, "notes_on_the_results": {"notes": ["Among the atoms of Br, Vzz lies along 2 different directions.", "By Löwdin's projections, Br's p orbital along the axis of Vzz holds 1.88 electrons, and the two across it 1.66 each on average. These counts move charge from anions to cations, so they compare only between sites with like neighbours, and to about 0.03 electron. In our tests such counts followed large changes of a gradient, but not always those of about 10%."]}, "run_times": {"this_property": ["r²SCAN+rVV10 single point with electric field gradients (6 atoms, 200 k-points): 18 s on 4 vCPUs (Intel Xeon).", "r²SCAN+rVV10 single point (6 atoms, 200 k-points): 31 s on 4 vCPUs (Intel Xeon).", "Together these used 3.3 vCPU-minutes."]}}